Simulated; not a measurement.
{"formula": "CaSc2TiO6", "space_group": "R3", "property": "point defect", "of": {"defect": "Mn on Sc's site", "site": ["Sc", "3a", 0, 0, 0.2195]}, "method": {"name": "HSE06 supercell at one k-point, with the atoms held where r²SCAN left them after a search in PBEsol, and corrected for its size", "program": "VASP 6.6.1, with our DFT code for the band gap and the permittivities, and pydefect 0.10.1 for the correction", "known_error": "Twelve levels of V to Ni in five semiconductors, none an oxide or halide, lay 0.2 eV too near the valence band on average and up to 0.75."}, "notes": ["Only the nearest neighbours are listed, so longer bonds may be left out.", "The remaining notes are on the crystal's structure and ground state.", "In a wide-gap oxide of Ti, V, Nb, Ta, Mo or W, the gap in r²SCAN is typically 0 to 15% below the measured edge of absorption, by our tests."], "caution": "Some of these results are doubtful; see the notes after them.", "structure": {"cell": {"a": 5.356, "c": 14.302}, "sites": [["Ca", "3a", 0, 0, 0], ["Sc", "3a", 0, 0, 0.2195], ["Sc", "3a", 0, 0, 0.7236], ["Ti", "3a", 0, 0, 0.5177], ["O", "9b", 0.0182, 0.3345, 0.1246], ["O", "9b", 0.0786, 0.7088, 0.2828]], "relaxed_in": "r²SCAN", "starting_structure": "a calculated one from the Alexandria database"}, "values": {"host_band_gap_eV": 5.21, "stable_charges": [2, 1, 0, -1], "further_charges_may_be_stable": true, "transition_levels": [{"charges": "+2/+1", "above_valence_band_eV": 0.21, "below_conduction_band_eV": 5.0}, {"charges": "+1/0", "above_valence_band_eV": 2.41, "below_conduction_band_eV": 2.8}, {"charges": "0/-1", "above_valence_band_eV": 3.06, "below_conduction_band_eV": 2.15}]}, "ground_state": {"method": "r²SCAN", "program": "our DFT code", "energy_above_hull_meV_per_atom": 74, "magnetic_order": "none"}, "notes_on_the_results": {"notes": ["Charges from +4 to −2 were calculated, in a supercell of 60 atoms whose images lie 9.5 Å apart. There, at one mean-value k-point, away from Γ, VASP relaxed 41 defect structures with PBEsol, and then, with r²SCAN, the best at each charge that the defect held. A relaxation stops, often at its first step in the second functional, once it is predicted to gain under 4 meV more in the first or 8 meV in the second, and that gain is counted. One that runs out of steps may have up to 50 meV left. The size correction (after Kumagai and Oba) uses a static permittivity of 21 to 22 by axis. Of two sites it is on the one that is lowest at a charge of +4, by 0.46 eV in PBEsol. Its other charges were started only there, and on another site its levels may differ.", "VASP then ran HSE06 on seven of the defect's structures and on the perfect cell, with the atoms held. Those are the states that were stable in r²SCAN or might become so, with any other spin that lay lowest in PBEsol but that neither of the two could hold, and the hybrid hasn't tested any other charge. The valence-band top is the perfect cell's highest level, moved by r²SCAN's step from its k-point to the true top, and the gap of 5.2 eV is HSE06's by our DFT code.", "The study in r²SCAN has these doubts. At a charge of +3, but for the move of the valence-band top to HSE06's, holes are bound hardly more deeply than in the perfect crystal, if at all, and may lie on the host. So that charge isn't counted. Whether a charge more positive than +2 is stable isn't known, since that turns on an energy that this method can't give. The hybrid ran only on its structures, so a level beside a charge of +3 isn't settled here either.", "As the Fermi level rises through the gap, the defect's charge goes from +2 to +1, then 0, then −1. (+2/+1) lies 0.21 eV above the valence-band top and 5.00 eV below the conduction-band bottom. (+1/0) lies 2.41 eV above the valence-band top and 2.80 eV below the conduction-band bottom. (0/−1) lies 3.06 eV above the valence-band top and 2.15 eV below the conduction-band bottom.", "Counting from the valence-band top, the study from r²SCAN's energies, in the same gap, has (+4/+3) at 0.06 eV; (+3/+2) at 0.42 eV; (+2/+1) at 0.69 eV; (+1/0) at 2.95 eV; (0/−1) at 3.33 eV. Not all of that study's levels are settled.", "At a charge of +2, with two unpaired electrons and 75% of the atoms' spin on one Mn, it has 6 O at 1.77 to 2.06 Å, where Sc had 6 O at 2.02 to 2.21 Å. At a charge of +1, with three unpaired electrons and 95% of the atoms' spin on one Mn, it has 6 O at 1.86 to 2.05 Å, where Sc had 6 O at 2.02 to 2.21 Å. At a charge of 0, with four unpaired electrons and 95% of the atoms' spin on one Mn, it has 6 O at 1.90 to 2.32 Å, where Sc had 6 O at 2.02 to 2.21 Å. At a charge of −1, with five unpaired electrons and 95% of the atoms' spin on one Mn, it has 6 O at 2.02 to 2.32 Å, where Sc had 6 O at 2.02 to 2.21 Å.", "At a charge of +3, HSE06 leaves a force of 1.5 eV/Å, net of any in the perfect cell, on an atom of a localised state that misses being stable by 0.18 eV, so that state might gain up to some tenths of an eV by relaxing.", "Where Mn has a partly filled d or f shell, its levels are less sure, since its structures and spins come from semilocal functionals, and a hybrid too can misplace such a shell. At a charge of −2 a state with four unpaired electrons lay lowest in PBEsol, but had some of its charge in a band. So the one that was kept, with two unpaired electrons, may be an excited state, and that charge more stable than it seems. That near the valence-band top, and at so high a charge, (+2/+1) may not lie in the gap at all, given the error of the correction for the cell's size.", "These further numbers aren't settled. A state at a charge of −2 isn't counted, since a carrier is held only weakly or loosely, and a distortion that wasn't calculated might trap it. If it is counted, then by HSE06's own states, at +4, +3, +2, +1, 0, −1 and −2, (−1/−2) lies 0.67 eV below the conduction-band bottom. The energy of so spread an electron depends on the cell. At its one k-point, the perfect crystal's lowest empty level lies 0.00 eV above the conduction-band bottom, and the electron gains up to 0.18 eV by exchange with itself.", "In the study in r²SCAN, the last hole at a charge of +2 is bound hardly more deeply, if at all, than one that traps itself in the perfect crystal, which gains 0.67 eV with its self-interaction avoided. So it may belong or pass to the host, and that charge may not be stable. In such a compound of Ti, HSE06's gap may be too wide as well as too narrow, and the levels' depths err with it."]}, "run_times": {"this_property": ["Our DFT code, r²SCAN single point (10 atoms, 98 k-points): 8 s on 4 vCPUs (Intel Xeon).", "Our DFT code, HSE06 single point with band energies (10 atoms, 50 k-points, bands at 3 k-points): 33 s on 16 vCPUs (AMD EPYC).", "Our DFT code, r²SCAN single point with band energies (10 atoms, 196 k-points, bands at 4 k-points): 16 s on 4 vCPUs (AMD EPYC).", "Our DFT code, r²SCAN DFPT Γ-point phonons, permittivity and Born charges with their ground state (10 atoms, 98 k-points, further k-points of its own for the field's response): 20 s on 16 vCPUs (AMD EPYC).", "pydefect, finite-size charge corrections, 48 runs: 1 to 3 s each on 4 vCPUs, summing to 1.7 min.", "Its runs, timed or not, include those on the perfect crystal, and the semilocal search for the defect's structures."]}}